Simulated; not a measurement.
{"formula": "CaAu3Sn", "space_group": "P4/nmm", "property": "Mössbauer parameters", "of": {"nucleus": "119Sn"}, "method": {"name": "r²SCAN", "program": "dft", "known_error": "In our tests its isomer shifts missed 27 measured ones by 0.12 mm/s on average, and its splittings were typically a quarter off, and too large for tin(II)."}, "notes": ["The parameters are for atoms at rest. Velocities are for the γ ray of 23.87 keV. The splitting has the sign of eQVzz, for the excited level's tabulated quadrupole moment Q of −132 mb (Stone, IAEA, INDC(NDS)-0833, 2021).", "The isomer shift is against CaSnO₃ or SnO₂, from the density at the nucleus by a straight line that is fitted to the measured shifts of 27 sites. How well it ranks similar crystals hasn't been tested.", "Spin–orbit coupling is left out, which can move the gradients at and beside Au and Sn. In our tests it moved some heavy elements' by next to nothing, and Bi's in Bi₂Se₃ by over half."], "values": {"sites": {"Sn": {"isomer_shift_mm_per_s": 1.69, "quadrupole_splitting_mm_per_s": -0.2, "Vzz_1e21_V_per_m2": 2.41, "asymmetry": 0, "Vzz_axis": "along c (towards a neighbouring Au)"}}}, "structure": {"origin_choice": 2, "cell": {"a": 6.13, "c": 6.071}, "sites": [["Ca", "2a", 0.75, 0.25, 0], ["Au", "2c", 0.25, 0.25, 0.1973], ["Au", "4e", 0, 0, 0.5], ["Sn", "2c", 0.25, 0.25, 0.7673]], "relaxed_in": "r²SCAN", "starting_structure": "a guess, made by putting other elements into a structure that a learned potential had relaxed, and scaling its cell"}, "ground_state": {"method": "r²SCAN", "program": "dft", "energy_above_hull_meV_per_atom": 80, "magnetic_order": "none"}, "notes_on_the_results": {"notes": ["By Löwdin's projections, Sn's valence shell holds 1.48 s and 3.34 p electrons, of which the p orbital along the axis of Vzz holds 1.05 electrons, and the two across it 1.14 each on average. These counts move charge from anions to cations, so they compare only between sites with like neighbours, and to about 0.03 electron. In our tests an imbalance of under 0.2 electron followed the gradient poorly. In a few test crystals an s electron was worth about +3.6 mm/s of shift, and a p electron −0.4.", "The remaining notes are on the crystal's structure and ground state.", "Another structure of this formula, one from Alexandria in space group P2_1/c, lies 24 meV per atom below the crystal."]}, "run_times": {"this_property": ["r²SCAN single point with electric field gradients, 2 runs (10 atoms): 18 s (864 k-points) and 30 s (1,764 k-points) on 16 vCPUs (Intel Xeon).", "r²SCAN single point (10 atoms, 392 k-points): 36 s on 4 vCPUs (Intel Xeon).", "Together these used 15 vCPU-minutes."]}}